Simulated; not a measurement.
{"formula": "Ti2Ga", "space_group": "P6_3/mmc", "property": "relaxed structure and ground state", "method": {"name": "vdW-DF2", "program": "VASP 6.6.1", "in_general": "The crystal is relaxed with density functional theory in VASP, a plane-wave PAW code, using vdW-DF2, a nonlocal van der Waals functional, with spin. DFT starts from a learned potential's guess (PET-MAD or PET-OMat) where that lies near the starting structure, and from the starting structure too where the guess goes far. A few collinear magnetic orders are tried wherever a moment survives, and the relaxation keeps the starting symmetry unless such an order lowers it. All this is at 0 K, for perfectly ordered crystals, without zero-point energy, spin–orbit coupling or a Hubbard U. VASP gives the energies, forces and stresses, and our own optimiser moves the atoms and the cell, with the stress corrected for the finite cutoff."}, "values": {"volume_Å3_per_atom": 17.0, "density_g_per_cm3": 5.39, "formation_energy_eV_per_atom": -0.259, "band_gap_eV": 0.0, "magnetic_order": "none"}, "structure": {"cell": {"a": 4.608, "c": 5.547}, "sites": [["Ti", "2a", 0, 0, 0], ["Ti", "2c", "1/3", "2/3", 0.25], ["Ga", "2d", "1/3", "2/3", 0.75]], "relaxed_in": "vdW-DF2", "starting_structure": "a measured one from the Crystallography Open Database", "before_relaxation": {"space_group": "P6_3/mmc", "cell": {"a": 4.51, "c": 5.5}, "sites": [["Ti", "2a", 0, 0, 0], ["Ti", "2c", "1/3", "2/3", 0.25], ["Ga", "2d", "1/3", "2/3", 0.75]]}}, "measured": ["Measured at an unlisted temperature: a = 4.510 Å and c = 5.500 Å (Poroshkovaya Metallurgiya, page 90, 1983; COD 1522382). The relaxed volume is 5.3% larger."], "notes_on_the_results": {"notes": ["Relaxed Ti₂Ga: space group P6_3/mmc, 6 atoms in the primitive cell, 17.00 Å³ per atom, 5.39 g/cm³", "Neighbours: Ti1 has 8 Ti (2 at 2.77 and 6 at 3.00 Å) and 6 Ga at 3.00 Å. Ti2 has 5 Ga (3 at 2.66 and 2 at 2.77 Å) and 6 Ti at 3.00 Å. Ga has 11 Ti (3 at 2.66, 2 at 2.77 and 6 at 3.00 Å). The shortest Ga–Ga distance is 3.84 Å.", "Formation energy: −0.259 eV per atom, from hcp Ti (space group P6_3/mmc) and α-Ga (space group Cmce).", "Magnetism: no moments. No lower state came from starting with parallel or opposed spins.", "Band gap (vdW-DF2): none, so it is a metal. The density of states at the Fermi level, averaged over about 0.1 eV, is 1.35 per eV per atom."]}, "run_times": {"this_calculation": ["VASP, vdW-DF2 single point, 10 runs: from 39 s (6 atoms, 4×4×4 k-mesh, spin-polarised, light settings) to 5.3 min (12 atoms, 144 k-points, spin-polarised, light settings) on 16 vCPUs, summing to 18 min.", "The learned potential PET-OMat, finite-difference Hessian to precondition DFT's relaxation (6 atoms): 7 s on 4 vCPUs (Intel Xeon).", "VASP, vdW-DF2 relaxation (6 atoms, 294 k-points, 3 steps): 85 s on 16 vCPUs (AMD EPYC).", "VASP, vdW-DF2 single point with band energies (6 atoms, 567 k-points, bands at 114 k-points): 2.3 min on 16 vCPUs (Intel Xeon).", "Together these used 5.8 vCPU-hours."]}}